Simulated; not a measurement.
{"formula": "K2UCl6", "space_group": "P-1", "property": "relaxed structure and formation energy", "method": {"name": "r²SCAN+U (U = 1 eV on uranium)", "program": "dft", "known_error": "On oxides and halides of Ce and uranium in our tests, it missed measured formation enthalpies by 0.04 eV per atom on average."}, "notes": ["A learned potential took the relaxation's first steps, and DFT finished it. No distortion of lower symmetry was looked for, except any that an order of spins or orbitals brings, so the crystal may be unstable against one.", "The values with spin–orbit coupling rest on a further run, with no atom moved and the spins started along c. All the others leave it out.", "The hull is built from a list of measured and predicted phases of these elements, in the same method. Most of those were relaxed by a learned potential and then loosely by DFT, which in a few left the potential's cell as it was.", "The energies of the metals with a U, and of O₂, F₂ and Cl₂, each have a shift that is fitted to measured formation enthalpies.", "A label such as Cl1 counts that element's sites, in the structure's order.", "The formation energy is relative to bcc K, uranium's fitted energy and Cl₂'s fitted energy.", "The moments on uranium are the spins alone, without the orbital moment, which opposes the spin and is usually as large or larger. The real moments on uranium, and their order, may be quite different, or they may vanish.", "Uranium has no stable isotope, so this crystal is radioactive.", "The formation energy isn't corrected for spin–orbit coupling.", "In our tests on UO₂, CeO₂ and CeF₃, the gap in r²SCAN+U was about 1 to 3 eV too narrow (against the measured gaps in Chen and Kaltsoyannis, J. Phys. Chem. C 126, 11426, 2022; Lukens et al., Chemical Science, 2023; and Itoh et al., Journal of Luminescence, 2009).", "With spin–orbit coupling a gap in r²SCAN+U is usually too narrow, so it needn't be nearer the real one than the gap without.", "r²SCAN+U can choose the wrong magnetic order, or give one to a crystal that really has none."], "caution": "Some of these results are doubtful; see the notes after them.", "structure": {"cell": {"a": 6.381, "b": 7.552, "c": 7.636, "alpha": 60.4, "beta": 65.81, "gamma": 80.97}, "sites": [["K", "2i", 0.1574, 0.6738, 0.6144], ["U", "1a", 0, 0, 0], ["Cl", "2i", 0.2235, 0.0738, 0.1815], ["Cl", "2i", 0.2289, 0.6789, 0.0012], ["Cl", "2i", 0.2805, 0.2538, 0.5935]], "relaxed_in": "r²SCAN+U (U = 1 eV on uranium)", "before_relaxation": {"source": "a calculated one, made by putting other elements into a structure from the Materials Project or the Crystallography Open Database and relaxing it with the learned potential PET-OMat", "space_group": "C2/m", "cell": {"a": 13.213, "b": 7.58, "c": 7.665, "beta": 125.02}, "sites": [["K", "4i", 0.2429, 0, 0.7127], ["U", "2a", 0, 0, 0], ["Cl", "4i", 0.2277, 0, 0.1085], ["Cl", "8j", 0.0623, 0.2416, 0.2925]]}}, "values": {"formation_energy_eV_per_atom": -2.202, "energy_above_hull_meV_per_atom": 9, "band_gap_eV": 1.9, "gap_is_direct": false, "least_direct_gap_eV": 1.93, "density_g_per_cm3": 3.01, "volume_Å3_per_atom": 32.38, "magnetic_order": "ferromagnetic", "kind_of_order_is_decided_in_this_method": false, "net_moment_μB_per_formula_unit": 2.0, "band_gap_with_spin_orbit_eV": 1.63, "dimensions_of_bonding": 3, "is_polar": false, "nearest_neighbours_Å": {"U–Cl": 2.63, "K–Cl": 3.1}, "neighbours": {"K": "7 Cl at 3.10 to 3.60 Å", "U": "6 Cl (4 at 2.63 and 2 at 2.68 Å) [UCl₆ octahedron, angles 86 to 94°]", "Cl1": "1 U at 2.63 Å and 2 K at 3.10 and 3.22 Å", "Cl2": "1 U at 2.63 Å and 2 K at 3.19 Å", "Cl3": "1 U at 2.68 Å and 3 K (1 at 3.21, 1 at 3.28 and 1 at 3.60 Å)"}, "lowest_mixture_of_other_formulas": [{"formula": "KUCl6", "space_group": "C2/c", "share_of_atoms": 0.444, "formation_energy_eV_per_atom": -2.003, "structure_is_by_analogy": true}, {"formula": "K2UCl5", "space_group": "Pnma", "share_of_atoms": 0.444, "formation_energy_eV_per_atom": -2.305, "structure_is_from": "the Materials Project"}, {"formula": "KCl", "space_group": "Fm-3m", "share_of_atoms": 0.111, "formation_energy_eV_per_atom": -2.226, "structure_is_from": "the Materials Project"}], "energy_above_that_mixture_meV_per_atom": -40}, "measured": ["Measured on K2UCl6 (phase not stated): formation enthalpy -461.8 kcal/mol (298 K).", "Measured on K2UCl6 (phase not stated): formation enthalpy -461.8 kcal/mol, or -2.225 eV/atom (298 K)."], "notes_on_the_results": {"notes": ["The lowest orders that were compared lie within 1 meV per magnetic atom of each other, so in this method the crystal would order only below about 10 K, if at all, unless other pairs of spins couple more strongly.", "The crystal's relaxation moved far from the starting structure.", "The crystal's relaxation began in space group C2/m with 9 atoms in the primitive cell, and didn't keep that symmetry.", "The crystal lies 9 meV per atom above another structure of this formula, one from Alexandria in space group P2_1/c. That structure has a formation energy of −2.212 eV per atom and 34.0 Å³ per atom, and is listed with 18 atoms in its primitive cell. On its own mesh of k-points, that structure's gap is 1.9 eV in r²SCAN+U (a full calculation may find another magnetic order, and a gap that differs by about 1 eV).", "The magnetic order is undecided, since the lowest states are too close to rank with confidence.", "Occupations of the f shells' natural orbitals, out of 1 for each spin, with U = 1 eV on uranium: U, majority 1.00 × 2, 0.16, 0.13, 0.07, 0.05, 0.04 and minority 0.10, 0.09, 0.08, 0.04 × 2, 0.03, 0.00. These 5f orbitals are found without spin–orbit coupling, which would mix them, so the real states are combinations of them.", "The electrons with a U may settle in several states, and this is the lowest that a search found in this cell. The orbitals with a U have less symmetry than the starting structure, and the atoms were free to follow. An order of f orbitals can distort a crystal far more here than it really does.", "The band gap is indirect, from the zone-boundary point k = (0.5, −0.5, 0) to the zone-boundary point k = (0, 0.5, 0). Both edges of the gap belong to the majority spin. The least direct gap within one spin lies at the zone-boundary point k = (0.5, 0, 0). Here k is in the reciprocal axes of the conventional cell."]}, "run_times": {"relaxation_and_ground_state": ["The learned potential PET-OMat, first guess at the structure, which DFT may not use (9 atoms): 9 s on 4 vCPUs (AMD EPYC).", "r²SCAN+U single point, 14 runs (9 atoms): from 14 s (36 k-points, light settings) to 2.5 min (36 k-points, spin-polarised) on 4 vCPUs, summing to 10 min.", "r²SCAN+U single point, 15 runs (spin-polarised): from 10 s (18 atoms, 18 k-points, light settings) to 2.6 min (18 atoms, 80 k-points) on 16 vCPUs, summing to 9.9 min.", "r²SCAN+U search for the lowest filling of the orbitals, 3 runs (9 atoms, spin-polarised, light settings): from 25 s (12 k-points) to 2.8 min (8 k-points) on 4 vCPUs (Intel Xeon), summing to 4.8 min.", "r²SCAN+U relaxation, 3 runs (9 atoms, spin-polarised): from 41 s (36 k-points, 2 steps) to 3.4 min (3×3×3 k-mesh, 34 steps) on 16 vCPUs, summing to 6.1 min.", "r²SCAN+U single point with band energies, 2 runs (9 atoms, 160 k-points, spin-polarised): 28 s (bands at 76 k-points) and 41 s (bands at 155 k-points) on 16 vCPUs (AMD EPYC).", "r²SCAN+U single point with band energies (9 atoms, 3×3×3 k-mesh, bands at 15 k-points, spin-polarised): 63 s on 4 vCPUs (Intel Xeon).", "r²SCAN+U+SOC single point with band energies, 2 runs (9 atoms, 3×3×3 k-mesh): 99 s (bands at 15 k-points) and 3.6 min (with a search for the band edges over many further k-points) on 16 vCPUs.", "Together these used 7.0 vCPU-hours."]}}